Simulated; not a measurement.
{"reaction": "[ScBr3]2 → 2 ScBr3", "what": "Splitting the dimer of scandium tribromide, in the gas", "about": "Each species is calculated as one uncharged molecule in vacuum, in its lowest form found, whatever its form in a real solid, liquid or vapour. Molecules are chosen to fill series, and some have never been made.", "series": ["Splitting the dimer of MBr3, in the gas", "Splitting the dimer of ScZ3, in the gas"], "method": {"program": "The DFT code, in Gaussian basis sets, with all electrons and scalar relativity (X2C).", "structures": "Shapes, conformers and spins were searched with the learned potential OrbMol-v2. The lowest few of each spin were then relaxed in PBE0-D3(BJ), which also gave the harmonic vibrations. That used x2c-TZVPPall on C and H, and the energies' basis on other atoms.", "energies": "Single points on those structures, each with a search for lower electronic states, in x2c-TZVPPall (quadruple zeta from K on) with added diffuse functions, and with no counterpoise correction. Open shells are unrestricted, and so is a singlet where that lowers it. Each species has the spin that is lowest in ωB97M-V, which is the main method. ωB97M(2) is a double hybrid.", "CCSD(T)": "On restricted Hartree–Fock orbitals, in x2c-TZVPPall, plus MP2's change on going to x2c-QZVPPall with added diffuse functions. Hf to Hg instead have cc-pwCVTZ-PP and cc-pwCVQZ-PP, with core potentials. The valence is correlated, with any shells just under it, and the rest is frozen. It isn't extrapolated to a complete basis.", "thermal_terms": "An ideal gas at 1 bar, of rigid rotors with PBE0-D3(BJ)'s unscaled harmonic vibrations. The entropy of modes under about 100 cm⁻¹ is damped by Grimme's formula. Only one conformer counts, so entropies and free energies of floppy molecules are rough. All the methods share these terms, and the spin–orbit shift.", "charges_and_bond_orders": "Intrinsic charges and spin populations come from the DFT code's own form of intrinsic atomic orbitals, and bond orders are Wiberg–Mayer indices in similar orbitals.", "spin_orbit_coupling": "Only degenerate radicals' first-order lowering is counted, from their PBE0 orbitals, or for a free atom from the DFT code's built-in PBE atom."}, "check_against_measurements": "This reaction counts as unchecked, as the check had too few cases like it. On 20 measured enthalpies of splitting dimers (halides of Li, Na, K, Al, Ga, In, Sn and Fe, and Al2Me6), ωB97M-V is off by a mean of 5 kJ/mol (3.1%), and passes the marks that were set beforehand.", "check_of_the_search": "Of 139 random reactions that were searched again, with 2.5 times the effort and other random starts, 0 of 263 species and 2 of 32 saddles came out over 4 kJ/mol lower. The largest fall in a barrier was 41 kJ/mol (13%). The reaction enthalpies moved by a mean of 0.1 kJ/mol (0.04%). That leaves out 1 whose repeat hadn't ended.", "products_less_reactants": {"enthalpy_at_298_K_kJ_per_mol": {"ωB97M-V": 189.0, "PBE0-D3(BJ)": 191.2, "r²SCAN-D4": 186.5, "ωB97M(2)": 200.6, "CCSD(T)": 209.0}, "agreement": "The 5 values agree on its sign. They span 22 kJ/mol, or 12% of ωB97M-V's.", "its_parts_kJ_per_mol": {"ωB97M-V electronic energy": 194.1, "spin–orbit shift": 0.0, "PBE0-D3(BJ) zero-point energy": -2.7, "heating to 298 K": -2.4}, "PBE0-D3(BJ)_entropy_at_298_K_J_per_mol_K": 179, "ωB97M-V_Gibbs_energy_at_1_bar_kJ_per_mol": {"298 K": 136, "500 K": 97, "700 K": 58}, "D3(BJ)_dispersion's_part_of_PBE0's_value_kJ_per_mol": 22.8}, "ceilings_on_the_rate": {"method": "A rough ceiling, as no path was searched: the equilibrium constant, times the rate at which the two products would rejoin if every collision of hard spheres 5 Å across did so, and at most kT/h. A barrier to rejoining, a change of spin or the need to line up makes the real rate lower, perhaps by powers of ten. It's the forward rate alone, in the high-pressure limit, so a small molecule at a reactor's pressure can be far slower, and a surface far faster. The rates aren't checked against measurements, and an error of 10 kJ/mol changes one 8-fold at 300 °C. The methods share their entropies, whose error can be tenfold too, and isn't in the spread.", "200 °C": {"log10_of_the_rate_per_s": {"ωB97M-V": -2.0, "PBE0-D3(BJ)": -2.3, "r²SCAN-D4": -1.8, "ωB97M(2)": -3.3, "CCSD(T)": -4.2}, "spread_across_methods_in_powers_of_ten": 2.5, "in_ωB97M-V": {"set_by": "the products' parting", "ΔH_kJ_per_mol": 186, "log10_of_the_prefactor_of_exp(−ΔH/RT)_per_s": 18.5}}, "300 °C": {"log10_of_the_rate_per_s": {"ωB97M-V": 1.6, "PBE0-D3(BJ)": 1.4, "r²SCAN-D4": 1.9, "ωB97M(2)": 0.6, "CCSD(T)": -0.2}, "spread_across_methods_in_powers_of_ten": 2.0, "in_ωB97M-V": {"set_by": "the products' parting", "ΔH_kJ_per_mol": 184, "log10_of_the_prefactor_of_exp(−ΔH/RT)_per_s": 18.5}}, "400 °C": {"log10_of_the_rate_per_s": {"ωB97M-V": 4.2, "PBE0-D3(BJ)": 4.1, "r²SCAN-D4": 4.4, "ωB97M(2)": 3.3, "CCSD(T)": 2.7}, "spread_across_methods_in_powers_of_ten": 1.7, "in_ωB97M-V": {"set_by": "the products' parting", "ΔH_kJ_per_mol": 183, "log10_of_the_prefactor_of_exp(−ΔH/RT)_per_s": 18.4}}}, "species": [{"species": "[ScBr3]2", "name": "scandium tribromide dimer", "formula": "Br6Sc2", "spin": "singlet", "starts_relaxed": {"by the learned potential": 56, "by DFT, until clearly higher": 5}, "in_PBE0-D3(BJ)": {"bonds_to_the_centre": [{"ligand": "Br", "count": 2, "binds": "bridging", "distances_Å": {"Sc–Br": [2.613, 2.614]}, "sum_of_those_bonds'_orders": 1.09, "ligand's_intrinsic_charge_e": -0.35}, {"ligand": "Br", "count": 4, "distances_Å": {"Sc–Br": 2.408}, "bond_order": 1.03, "relaxed_force_constant_N_per_m": 191, "ligand's_intrinsic_charge_e": -0.38}], "angles_degrees": {"Br–Sc–Br": [91, 112, 117]}, "distance_between_the_centres_Å": 3.66, "bond_order_between_the_centres": 0.03, "centre's_charge_e": {"intrinsic": 1.12, "Bader": 1.91}, "dipole_moment_D": 0.01, "highest_filled_level_eV": -8.64, "orbital_gap_eV": 5.14, "zero_point_energy_kJ_per_mol": 16.6, "entropy_at_298_K_J_per_mol_K": 538, "strongest_harmonic_infrared_bands_[cm⁻¹,km/mol]": [[179, 18], [271, 59], [321, 259], [384, 215]], "atoms_Å": "Sc 0.000 0.000 0.000; Br -0.806 0.955 -2.296; Br -0.878 1.271 1.848; Br -0.270 -2.391 0.106; Sc 1.664 1.623 -2.828; Br 2.472 0.664 -0.534; Br 2.545 0.355 -4.675; Br 1.932 4.014 -2.931"}}, {"species": "ScBr3", "name": "scandium tribromide", "formula": "Br3Sc", "spin": "singlet", "starts_relaxed": {"by the learned potential": 16, "by DFT, until clearly higher": 3}, "in_PBE0-D3(BJ)": {"bonds_to_the_centre": [{"ligand": "Br", "count": 3, "distances_Å": {"Sc–Br": 2.417}, "bond_order": 0.98, "relaxed_force_constant_N_per_m": 188, "ligand's_intrinsic_charge_e": -0.41}], "angles_degrees": {"Br–Sc–Br": [120]}, "centre's_charge_e": {"intrinsic": 1.23, "Bader": 1.93}, "dipole_moment_D": 0.02, "highest_filled_level_eV": -8.53, "orbital_gap_eV": 5.31, "zero_point_energy_kJ_per_mol": 7.0, "entropy_at_298_K_J_per_mol_K": 358, "strongest_harmonic_infrared_bands_[cm⁻¹,km/mol]": [[387, 268]], "atoms_Å": "Sc 0.000 0.000 0.000; Br -1.568 -0.990 -1.550; Br -0.702 0.550 2.247; Br 2.274 0.432 -0.693"}}], "notes_on_the_results": {"remarks": ["The dimer is bridged by 2 Br."]}, "run_times": ["search over shapes, conformers and spins, with the learned potential OrbMol-v2, 2 runs (4 to 8 atoms): 13 to 55 s each on 4 vCPUs (AMD EPYC).", "PBE0-D3(BJ) relaxations and vibrations, in the DFT code (8 atoms): 2,144 s on 8 vCPUs (AMD EPYC).", "single points in four functionals, with PBE0's charges and bond orders, in the DFT code (8 atoms): 313 s on 8 vCPUs (AMD EPYC).", "PBE0-D3(BJ) relaxations and vibrations, in the DFT code (4 atoms): 567 s on 4 vCPUs (AMD EPYC).", "single points in four functionals, with PBE0's charges and bond orders, in the DFT code (4 atoms): 158 s on 4 vCPUs (AMD EPYC).", "CCSD(T) in a triple-zeta basis, and MP2 in a quadruple-zeta one, in the DFT code (8 atoms): 30 s on one H200.", "CCSD(T) in a triple-zeta basis, and MP2 in a quadruple-zeta one, in the DFT code (4 atoms): 26 s on 16 vCPUs (AMD EPYC)."]}